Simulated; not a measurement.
{"material": "Pm-3m Pd₃Sn(100) on Pm-3m TbHg(100)", "family": "joints between two conductors", "design": {"substrate": "TbHg", "film": "Pd3Sn", "fit": 1}, "method": "One abrupt interface between two stoichiometric slabs in vacuum, at 0 K, with the film strained to the substrate. Indices are on the axes of each space group's standard setting. Each crystal was relaxed beforehand in r²SCAN+rVV10 in VASP. The learned potential PET-MAD ranked its faces and endings, and with D3 chose the arrangement, and but for magnetic metals and some other magnets set the film's thinning and inner displacements and each slab's far face, which DFT holds as they are. r²SCAN+rVV10 in our DFT code (PAW, 480 eV, dipole correction) relaxed up to 6 Å on each side of the interface, and the same atoms of each slab alone, for up to three pairs of endings. The values are those of the pair with the highest work of separation less the cost of its two cuts, which is the potential's less what the bare slabs gain in DFT.", "check_against_measurements": {"summary": "The works were compared with published values for 30 pairs. The 6 pairs of solid elements, whose values rest on estimated surface energies, were 0.27 J/m² off (root mean square), but the 24 of a metal on a carbide, nitride or boride, mostly measured as liquid drops and then raised by 28% (the median by which the solid metals' calculated surface energies exceed their liquids' measured surface tensions), were 1.3 J/m² too high on average, and their differences hardly beat predicting none (1.15 against 1.26 J/m²). The work functions of 41 faces, nearly all of elements, were 0.31 eV off, and 0.11 eV too low on average. Works between other compounds, and the distance, are unchecked. About a fifth of the library was added after this comparison: most of its magnets, ordered alloys and semimetals, every crystal of over 24 atoms, and those with Pr, Nd or a noble gas.", "properties": {"work of separation": {"bar": "missed, with an error in a change of 1.18 J/m², against a bar of 0.45 and 1.44 for predicting no change", "least_change_taken_as_resolved": "1.45 J/m²"}, "contact potential": {"bar": "missed, with an error in a change of 0.41 eV, against a bar of 0.30 and 0.82 for predicting no change", "least_change_taken_as_resolved": "0.45 eV"}}}, "known_limit": "Where our DFT code holds a lanthanide's 4f shell in the core, it uses pslibrary's PAW files with an added f projector. That projector was set by agreement with VASP, so a repeat in VASP isn't wholly independent.", "warnings": ["The 4f electrons of Tb are held in the core, as for a trivalent atom, by pslibrary's PAW files with an added f projector that was set by agreement with VASP.", "Nothing tests how far the two crystals would react in time, or whether this interface could be grown. Other faces, endings or oxygen contents can give very different values."], "caution": "Some of these results are doubtful; see the notes after them.", "substrate": {"formula": "TbHg", "space_group": "Pm-3m", "lattice_lengths_A": [3.695, 3.695, 3.695], "face": "(100)", "cells_in_the_ending": 1, "outer_planes_before_relaxing": "Tb, Hg at 1.8 Å", "on_the_relaxed_bare_face": "each element's outermost atom lies at a depth of 0.0 Å for Tb and 1.5 Å for Hg", "bare_work_function_eV": 3.4}, "film": {"formula": "Pd3Sn", "space_group": "Pm-3m", "lattice_lengths_A": [3.993, 3.993, 3.993], "face": "(100)", "cells_in_the_ending": 1, "outer_planes_before_relaxing": "Pd₂, PdSn at 2.0 Å", "on_the_relaxed_bare_face": "each element's outermost atom lies at a depth of 0.0 Å for Pd and 1.7 Å for Sn", "note": "The lattice lengths are the unstrained crystal's, and the bare levels the strained film's.", "bare_work_function_eV": 5.04}, "fit": "4 cells of Pd₃Sn(100) on 5 of TbHg(100), with [001] along [012], in 68.3 Å² and 88 atoms; the film is strained by +3.5% and +3.5% in the plane and −4.0% along its normal", "values": {"work_of_separation_J_per_m2": 4.2, "shortest_distance_across_A": 2.64, "contact_potential_eV": 1.64}, "standard_errors": {}, "definitions": {"work_of_separation_J_per_m2": "The energy to part the interface into two relaxed slabs, with the film still strained.", "shortest_distance_across_A": "The shortest distance between an atom of the substrate and one of the film.", "contact_potential_eV": "The film's work function less the substrate's, on the bare faces that join."}, "search": ["the learned potential PET-MAD, with D3's dispersion, relaxed 32 placings of 4 pairs of endings, and has a work of separation of 4.23 J/m² for this one", "TbHg ends, before relaxing and in one cell of its face, in Tb, Hg at 1.8 Å", "Pd₃Sn ends, before relaxing and in one cell of its face, in Pd₂, PdSn at 2.0 Å", "the potential has no spin, and was given Y in place of Tb"], "other_endings": ["in the same DFT with Pd₃Sn ending in PdSn, Pd₂ at 2.0 Å, which ranks 1.45 J/m² behind: contact potential +0.73 eV and work of separation 2.74 J/m², with a bare work function of 4.13 eV for Pd₃Sn and Pd–Tb nearest across (its joined cell's furthest atom, of Tb, moved 0.55 Å)"], "bonding": "shortest distance across 2.64 Å (Pd–Tb, the film's atom first); contacts within 1.17 times their covalent radii and 0.7 Å of both atoms' shortest: Pd–Tb 35.2 per nm² at 2.64–3.36 Å, Pd–Hg 4.4 per nm² at 2.68–2.94 Å, Sn–Tb 1.5 per nm² at 3.37 Å", "structure": {"cell_A": [[3.695, 7.389, 0.0], [-7.389, 3.695, 0.0], [0.0, 0.0, 38.4]], "symbols": "Hg Tb Hg Tb Hg Tb Hg Tb Hg Tb Hg Tb Hg Tb Hg Tb Hg Tb Hg Tb Hg Tb Hg Tb Hg Tb Hg Tb Hg Tb Hg Tb Hg Tb Hg Tb Hg Tb Hg Tb Pd Sn Pd Pd Pd Sn Pd Pd Pd Sn Pd Pd Pd Sn Pd Pd Pd Sn Pd Pd Pd Sn Pd Pd Pd Sn Pd Pd Pd Sn Pd Pd Pd Sn Pd Pd Pd Sn Pd Pd Pd Sn Pd Pd Pd Sn Pd Pd", "substrate_atoms": 40, "positions_from_the_learned_potential_A": [[-1.85, 5.53, 7.09], [-3.7, 3.69, 8.75], [-1.85, 5.55, 10.63], [-3.69, 3.69, 12.47], [-1.85, 5.54, 14.32], [-3.62, 3.63, 16.18], [-1.93, 5.35, 18.15], [-3.3, 4.22, 21.02], [-1.85, 9.23, 7.09], [-3.7, 7.38, 8.75], [-1.85, 9.24, 10.63], [-3.69, 7.39, 12.47], [-1.85, 9.24, 14.32], [-3.71, 7.3, 16.08], [-2.01, 9.32, 17.52], [-3.34, 7.71, 19.75], [-5.54, 5.53, 7.09], [-3.7, 11.08, 8.75], [-5.54, 5.55, 10.63], [0.0, 0.0, 12.47], [-5.54, 5.54, 14.32], [-0.07, 0.18, 16.15], [-5.21, 5.45, 18.08], [-7.31, 3.78, 19.8], [1.85, 5.53, 7.09], [-0.0, 3.69, 8.75], [1.85, 5.55, 10.63], [-0.0, 3.69, 12.47], [1.85, 5.54, 14.32], [-0.01, 3.67, 16.25], [2.0, 5.53, 17.9], [0.38, 3.51, 19.84], [-1.85, 1.84, 7.09], [-0.0, 7.38, 8.75], [-1.85, 1.85, 10.63], [-0.0, 7.39, 12.47], [-1.85, 1.85, 14.32], [-0.0, 7.33, 16.26], [-2.02, 2.0, 18.34], [0.21, 6.91, 20.0], [3.07, 7.48, 31.31], [0.3, 6.55, 31.29], [1.22, 8.4, 29.45], [2.14, 5.63, 29.45], [3.07, 7.47, 27.55], [0.3, 6.55, 27.51], [1.23, 8.42, 25.65], [2.14, 5.66, 25.69], [2.9, 7.44, 23.62], [0.37, 6.65, 23.72], [-2.08, 1.62, 21.26], [2.17, 5.6, 21.45], [1.22, 3.78, 31.31], [-1.55, 2.86, 31.29], [-0.63, 4.71, 29.45], [0.3, 1.93, 29.45], [1.22, 3.78, 27.55], [-1.55, 2.85, 27.51], [-0.65, 4.73, 25.62], [0.31, 1.91, 25.59], [1.23, 3.9, 23.78], [-1.47, 2.85, 23.72], [-0.59, 4.83, 21.95], [0.5, 1.85, 22.0], [-0.62, 9.32, 31.31], [-3.4, 8.4, 31.29], [-2.47, 10.25, 29.45], [-1.55, 7.48, 29.45], [-0.63, 9.32, 27.55], [-3.4, 8.4, 27.51], [-2.47, 10.2, 25.55], [-1.55, 7.49, 25.52], [-4.0, 2.0, 23.49], [-3.51, 8.4, 23.78], [-2.47, 10.14, 21.99], [-1.67, 7.43, 21.99], [-2.47, 5.63, 31.31], [-5.24, 4.71, 31.29], [-4.32, 6.55, 29.45], [-3.4, 3.78, 29.45], [-2.48, 5.63, 27.55], [-5.24, 4.7, 27.51], [-4.32, 6.55, 25.64], [-3.4, 3.74, 25.68], [-2.61, 5.45, 23.69], [-5.19, 4.61, 23.82], [-4.44, 6.62, 21.89], [-0.87, 9.41, 19.94]], "relaxed_positions_A": [[-1.85, 5.53, 7.09], [-3.7, 3.69, 8.75], [-1.85, 5.55, 10.63], [-3.69, 3.69, 12.47], [-1.85, 5.54, 14.32], [-3.6, 3.64, 16.14], [-1.92, 5.31, 18.15], [-3.32, 4.19, 20.99], [-1.85, 9.23, 7.09], [-3.7, 7.38, 8.75], [-1.85, 9.24, 10.63], [-3.69, 7.39, 12.47], [-1.85, 9.24, 14.32], [-3.69, 7.31, 16.05], [-2.0, 9.36, 17.51], [-3.34, 7.67, 19.72], [-5.54, 5.53, 7.09], [-3.7, 11.08, 8.75], [-5.54, 5.55, 10.63], [0.0, 0.0, 12.47], [-5.54, 5.54, 14.32], [-0.07, 0.19, 16.12], [-5.23, 5.41, 18.04], [-7.28, 3.74, 19.79], [1.85, 5.53, 7.09], [-0.0, 3.69, 8.75], [1.85, 5.55, 10.63], [0.0, 3.69, 12.47], [1.85, 5.54, 14.32], [-0.01, 3.7, 16.21], [2.0, 5.54, 17.84], [0.34, 3.49, 19.78], [-1.85, 1.84, 7.09], [-0.0, 7.38, 8.75], [-1.85, 1.85, 10.63], [0.0, 7.39, 12.47], [-1.85, 1.85, 14.32], [-0.01, 7.34, 16.23], [-2.1, 2.0, 18.38], [0.22, 6.89, 20.0], [3.06, 7.49, 31.25], [0.29, 6.57, 31.24], [1.21, 8.41, 29.4], [2.14, 5.64, 29.4], [3.06, 7.49, 27.5], [0.29, 6.56, 27.46], [1.22, 8.42, 25.62], [2.14, 5.67, 25.67], [2.87, 7.43, 23.58], [0.35, 6.64, 23.66], [-2.06, 1.59, 21.24], [2.19, 5.56, 21.36], [1.22, 3.79, 31.25], [-1.56, 2.87, 31.24], [-0.63, 4.72, 29.4], [0.29, 1.95, 29.4], [1.21, 3.79, 27.5], [-1.56, 2.87, 27.46], [-0.66, 4.74, 25.59], [0.31, 1.91, 25.54], [1.22, 3.95, 23.73], [-1.46, 2.85, 23.68], [-0.6, 4.81, 21.9], [0.51, 1.85, 21.98], [-0.63, 9.34, 31.25], [-3.41, 8.41, 31.24], [-2.48, 10.26, 29.4], [-1.56, 7.49, 29.4], [-0.64, 9.33, 27.5], [-3.4, 8.41, 27.46], [-2.48, 10.22, 25.52], [-1.55, 7.51, 25.49], [-3.98, 2.01, 23.46], [-3.54, 8.4, 23.75], [-2.48, 10.15, 22.01], [-1.68, 7.45, 21.96], [-2.48, 5.64, 31.25], [-5.25, 4.72, 31.24], [-4.33, 6.57, 29.4], [-3.4, 3.79, 29.4], [-2.48, 5.64, 27.5], [-5.25, 4.71, 27.46], [-4.33, 6.55, 25.61], [-3.4, 3.75, 25.64], [-2.6, 5.48, 23.67], [-5.18, 4.61, 23.78], [-4.43, 6.6, 21.88], [-0.88, 9.37, 19.95]], "largest_force_eV_per_A": 0.021}, "notes_on_the_results": {"warnings": ["The joined cell has rearranged, moving an atom of Tb in TbHg by 1.3 Å and an atom of Pd in Pd₃Sn by 2.8 Å, and another search could end elsewhere.", "The crystals have begun to react or mix, and the values include that. These atoms have lost at least half of their shortest bonds to their own crystal, and are bonded to the other: 1 Pd of Pd₃Sn (from Pd to Hg).", "In the joined cell, through much of the slab of Pd₃Sn, some distances between neighbours have changed by about 0.3 Å beyond any strain, so it may no longer have the structure that is named."]}, "run_times": ["structure search with the learned potential PET-MAD and D3 (88 atoms): 215 s on 16 vCPUs (AMD EPYC).", "r²SCAN+rVV10 relaxation of a slab in our DFT code, 4 runs (48 to 88 atoms): 40 to 433 s each on 16 vCPUs (Intel Xeon).", "r²SCAN+rVV10 single point of a slab in our DFT code, 4 runs (48 to 88 atoms): 40 to 455 s each on 16 vCPUs (Intel Xeon).", "r²SCAN+rVV10 relaxation of a slab in our DFT code (40 atoms): 236 s on 16 vCPUs (Intel Xeon).", "r²SCAN+rVV10 single point of a slab in our DFT code (40 atoms): 246 s on 16 vCPUs (Intel Xeon)."]}